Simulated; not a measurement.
{"material": "amorphous SiO₂/largely crystalline HfO₂ with an oxide layer of Lu, at 3.6×10¹⁴ cations/cm²", "family": "thinner and thicker dipole layers between amorphous silica and largely crystalline hafnia", "design": {"dopant": "Lu", "codopant": null, "share": 50, "cations": 4}, "added_cations_1e14_per_cm2": {"Lu": 3.63}, "method": "Learned potentials made this structure. NEP89 quenched the two films, and PET-MAD relaxed them, and then, with every mass set to 25 u, melted the middle of the stack at 5000 K, held it at 3200 K for 4.5 ps, cooled it to 1400 K in 9 ps and then to 100 K, and relaxed it. r²SCAN at 500 eV (PAW, Γ point, dipole correction) then relaxed it for up to 12 steps, towards 0.12 eV/Å. Atoms tagged 0 stayed where the potentials put them, and those tagged 2 moved as one body. The undoped stacks' and crystalline oxides' values were calculated beforehand in the DFT code, with the same PAW files. A threshold shift is the vacuum step of a blank, which is the same stack with a layer of HfO₂, less this stack's. The blank's layer has as many cations as this one. What HSE06 adds to the blank is taken from a blank with eight. No cell was tested for whether bonds still join the silica to the hafnia.", "check_against_measurements": "At this dose the method failed its check. With La, Al and Y, mean shifts from the blank were 0.165 V off, where predicting no shift gives 0.166, though the three came out in the measured order. From the stack with no layer, which wasn't the check's zero, they were 0.05 V off. The measured values were interpolated or scaled from other doses, and the other elements and quantities are unchecked at this one. No measured shift was compared for Lu.", "limits": "There is no silicon channel, gate metal or fixed charge, and the layer was put at the interface by hand. The potentials have no explicit long-range electrostatics. PET-MAD's energies favour large dipoles more than r²SCAN's do, so it probably exaggerates differences between layers. The slab's free faces can set its gap. The melt's height is fixed by an assumed volume for each oxide, which the added thickness mostly repeats.", "note": "This is one small glass. Its step scatters from glass to glass by 0.6 to 1.2 V, depending on the layer, so only the mean of many is a prediction. A state's shares are as the DFT code divides it among the atoms, and another division would give other shares.", "zero_of_the_shifts": "The blank only adds HfO₂ to HfO₂, which should shift nothing, yet its vacuum step lies 0.21 ± 0.05 V from that of the stack with no layer, for an unknown cause. So the zero of these shifts is unsure by about that much, and those from the blank were mostly more negative than the measured ones. This layer's mean shift is negative from the blank and positive from the stack with no layer, so the calculation doesn't show which way it moves a threshold.", "threshold_shift_of_all_cells_V": {"mean": -0.047, "standard_error": 0.087, "cells": 128, "mean_from_the_stack_with_no_layer": 0.166}, "r2SCAN": {"vacuum_step_hafnia_less_silica_eV": -0.067, "slab_gap_eV": 3.932, "highest_filled_state_shares": {"O": 0.95, "Si": 0.0, "Hf": 0.05, "Lu": 0.0}, "lowest_empty_state_shares": {"O": 0.67, "Si": 0.12, "Hf": 0.06, "Lu": 0.15}, "threshold_shift_V": -1.336, "largest_force_left_eV_per_angstrom": 0.114, "dopants": {"Lu": {"effective_coordination_number": 4.87, "oxygen_bond_angstrom": 2.195, "share_of_its_oxygens_on_Si": 0.5, "share_of_its_oxygens_on_Hf": 0.72}}, "Si_O_Si_bridges": 44, "oxygens_on_one_Si": 8, "O_O_bonds": 0}, "structure_from_the_learned_potentials": {"cell_angstrom": [10.5, 10.5, 28.0], "elements": "O O O Si O Si Si Si Si O O O Si O O Si O O Si O Si O O Si O Si O Si O Si O O O O O Si O O Si O Si O O O O O O Si O O O O O O O Si O Si Si Si Si O Si O O O O O Si O O O O Hf O Hf Hf O O O O O O O O O Hf Hf O O O Hf O Hf O O O O Hf O Hf O O O Hf O Hf Hf O O O O Hf Hf Hf O Hf Hf O Hf O O O Hf Hf Hf O O O Hf O Hf O O O O O O O O Hf O O O O Lu O O Lu Lu O Lu O O", "tags": "1010011110010111110000110000100011111101010100100001000111101011010101002212212212222111212111222221221121112122122111121111221212211121211112221111111111", "positions_angstrom": [[3.12, 5.39, 10.079], [8.64, 5.703, 7.727], [2.541, 9.941, 9.275], [5.654, 4.928, 6.917], [6.681, 10.021, 9.026], [5.998, 0.956, 9.305], [0.834, 4.898, 12.14], [3.14, 6.442, 11.316], [1.721, 4.854, 9.418], [6.353, 4.644, 8.364], [8.553, 8.902, 7.609], [3.09, 2.86, 17.565], [1.719, 0.686, 8.708], [0.248, 2.066, 12.822], [7.544, 6.156, 11.954], [10.274, 9.155, 10.997], [4.638, 0.759, 10.193], [0.644, 10.204, 11.893], [2.967, 1.622, 6.139], [2.766, 3.223, 5.828], [8.082, 9.222, 9.106], [2.188, 3.916, 8.197], [7.628, 7.971, 10.08], [1.081, 1.291, 11.687], [8.873, 7.211, 5.58], [7.969, 4.474, 8.574], [9.904, 9.843, 5.568], [2.728, 4.519, 6.781], [9.753, 4.948, 12.397], [0.227, 0.651, 6.109], [0.451, 7.987, 6.949], [4.494, 1.259, 5.645], [7.393, 3.622, 12.281], [9.287, 9.938, 9.943], [8.48, 4.506, 10.083], [2.351, 8.396, 9.526], [1.107, 1.456, 10.027], [6.666, 8.29, 12.774], [8.563, 2.838, 6.186], [2.688, 1.673, 11.962], [8.208, 5.837, 6.156], [6.91, 1.912, 10.275], [2.876, 1.287, 7.733], [5.088, 2.35, 12.207], [8.455, 3.114, 7.8], [5.592, 3.574, 6.052], [1.647, 6.316, 11.998], [9.53, 8.482, 6.395], [0.432, 0.506, 7.724], [6.58, 5.996, 6.109], [1.726, 0.815, 5.447], [0.813, 8.278, 10.091], [4.114, 5.325, 7.043], [0.811, 6.047, 8.736], [7.326, 1.817, 5.77], [7.754, 7.771, 11.718], [4.254, 10.184, 12.586], [4.151, 1.038, 11.7], [3.85, 10.086, 14.167], [1.43, 6.865, 7.484], [6.774, 2.185, 11.874], [1.761, 5.754, 6.332], [8.322, 4.793, 11.662], [0.974, 4.161, 10.674], [8.563, 4.352, 5.5], [2.368, 0.122, 14.489], [5.712, 1.647, 7.884], [3.348, 7.917, 10.71], [5.797, 2.002, 6.313], [9.321, 8.262, 11.974], [2.737, 7.598, 8.114], [9.898, 2.016, 5.805], [8.447, 2.964, 20.74], [9.921, 9.963, 22.124], [3.517, 2.963, 15.115], [9.923, 2.963, 22.125], [2.084, 8.213, 21.021], [7.249, 8.268, 18.754], [0.717, 4.711, 22.492], [3.197, 6.463, 20.737], [1.575, 4.198, 13.407], [5.918, 6.465, 20.543], [8.776, 1.214, 22.553], [3.524, 4.713, 22.551], [8.445, 6.466, 20.741], [4.799, 0.642, 14.962], [3.213, 4.645, 16.459], [3.236, 8.406, 16.987], [0.716, 8.214, 22.495], [7.066, 10.318, 16.655], [5.916, 9.963, 20.544], [5.946, 9.924, 18.311], [2.268, 6.651, 16.779], [0.853, 6.517, 18.314], [0.67, 2.962, 20.537], [5.965, 1.213, 22.5], [3.199, 2.963, 20.736], [8.776, 8.215, 22.553], [4.67, 2.962, 22.127], [9.153, 1.413, 15.229], [7.334, 1.214, 21.028], [3.523, 1.214, 22.55], [9.145, 4.231, 15.125], [9.749, 0.075, 17.474], [7.335, 4.714, 21.027], [4.151, 10.443, 17.475], [5.979, 6.323, 18.412], [0.739, 9.866, 18.508], [0.668, 9.962, 20.538], [7.332, 4.869, 18.79], [0.668, 6.464, 20.538], [8.777, 4.716, 22.552], [8.637, 7.86, 17.127], [7.332, 8.215, 21.03], [2.086, 4.712, 21.021], [4.903, 8.077, 17.968], [0.145, 3.076, 14.792], [3.118, 1.322, 16.268], [9.653, 6.041, 17.328], [4.668, 9.963, 22.128], [2.109, 8.222, 18.837], [1.175, 4.188, 16.302], [4.516, 5.267, 17.797], [8.215, 4.556, 16.872], [2.085, 1.214, 21.021], [9.921, 6.464, 22.124], [10.075, 8.161, 18.53], [5.965, 4.712, 22.497], [1.077, 1.728, 16.145], [4.668, 6.462, 22.127], [5.92, 2.962, 20.543], [8.345, 1.471, 17.43], [9.505, 3.105, 17.808], [7.134, 1.032, 18.93], [3.523, 8.213, 22.549], [7.141, 6.418, 16.611], [0.716, 1.214, 22.492], [9.416, 8.631, 15.56], [1.671, 4.764, 18.886], [1.614, 1.165, 18.887], [1.07, 2.981, 18.118], [3.196, 9.964, 20.737], [8.445, 9.964, 20.74], [5.964, 8.213, 22.502], [4.323, 5.39, 14.862], [5.329, 7.073, 13.894], [7.147, 2.78, 16.394], [7.24, 1.037, 12.834], [3.754, 3.962, 13.36], [0.131, 10.323, 15.286], [1.714, 9.695, 16.728], [6.931, 1.147, 14.892], [4.064, 8.565, 14.826], [4.286, 6.019, 12.353]]}, "structure_after_r2SCAN": {"cell_angstrom": [10.5, 10.5, 28.0], "elements": "O O O Si O Si Si Si Si O O O Si O O Si O O Si O Si O O Si O Si O Si O Si O O O O O Si O O Si O Si O O O O O O Si O O O O O O O Si O Si Si Si Si O Si O O O O O Si O O O O Hf O Hf Hf O O O O O O O O O Hf Hf O O O Hf O Hf O O O O Hf O Hf O O O Hf O Hf Hf O O O O Hf Hf Hf O Hf Hf O Hf O O O Hf Hf Hf O O O Hf O Hf O O O O O O O O Hf O O O O Lu O O Lu Lu O Lu O O", "tags": "1010011110010111110000110000100011111101010100100001000111101011010101002212212212222111212111222221221121112122122111121111221212211121211112221111111111", "positions_angstrom": [[3.148, 5.403, 10.024], [8.64, 5.703, 7.727], [2.536, 9.938, 9.285], [5.654, 4.928, 6.917], [6.681, 10.021, 9.026], [6.05, 0.974, 9.274], [0.933, 4.861, 12.154], [3.222, 6.405, 11.3], [1.734, 4.863, 9.414], [6.353, 4.644, 8.364], [8.553, 8.902, 7.609], [3.648, 2.388, 17.332], [1.719, 0.686, 8.708], [0.45, 1.988, 12.732], [7.582, 6.154, 12.033], [10.338, 9.113, 10.942], [4.667, 0.786, 10.078], [0.771, 10.117, 11.821], [2.967, 1.622, 6.139], [2.766, 3.223, 5.828], [8.082, 9.222, 9.106], [2.188, 3.916, 8.197], [7.658, 7.961, 10.092], [1.247, 1.188, 11.63], [8.873, 7.211, 5.58], [7.969, 4.474, 8.574], [9.904, 9.843, 5.568], [2.728, 4.519, 6.781], [9.84, 4.988, 12.357], [0.227, 0.651, 6.109], [0.451, 7.987, 6.949], [4.494, 1.259, 5.645], [7.461, 3.61, 12.249], [9.316, 9.911, 9.932], [8.489, 4.562, 10.078], [2.389, 8.384, 9.526], [1.159, 1.474, 10.012], [6.858, 8.349, 12.822], [8.563, 2.838, 6.186], [2.859, 1.501, 11.92], [8.208, 5.837, 6.156], [6.992, 1.951, 10.178], [2.876, 1.287, 7.733], [5.286, 2.157, 12.175], [8.455, 3.114, 7.8], [5.592, 3.574, 6.052], [1.75, 6.279, 12.021], [9.53, 8.482, 6.395], [0.432, 0.506, 7.724], [6.58, 5.996, 6.109], [1.726, 0.815, 5.447], [0.843, 8.224, 10.033], [4.114, 5.325, 7.043], [0.811, 6.047, 8.736], [7.326, 1.817, 5.77], [7.859, 7.782, 11.72], [4.572, 9.963, 12.329], [4.32, 0.885, 11.631], [4.261, 9.704, 13.914], [1.43, 6.865, 7.484], [6.951, 2.135, 11.794], [1.761, 5.754, 6.332], [8.401, 4.796, 11.671], [1.023, 4.152, 10.669], [8.563, 4.352, 5.5], [2.767, -0.28, 14.211], [5.712, 1.647, 7.884], [3.384, 7.899, 10.706], [5.797, 2.002, 6.313], [9.436, 8.197, 11.934], [2.737, 7.598, 8.114], [9.898, 2.016, 5.805], [9.096, 2.467, 20.454], [10.57, 9.466, 21.838], [3.76, 2.557, 14.834], [10.572, 2.466, 21.838], [2.733, 7.716, 20.735], [7.851, 7.783, 18.489], [1.366, 4.214, 22.206], [3.846, 5.966, 20.45], [1.756, 4.091, 13.322], [6.567, 5.968, 20.256], [9.425, 0.717, 22.267], [4.174, 4.216, 22.264], [9.094, 5.969, 20.454], [5.213, 0.239, 14.738], [3.727, 4.188, 16.301], [3.805, 7.956, 16.736], [1.365, 7.717, 22.209], [7.588, 9.822, 16.372], [6.566, 9.466, 20.257], [6.527, 9.445, 18.045], [2.848, 6.19, 16.512], [1.434, 5.994, 18.021], [1.32, 2.465, 20.25], [6.614, 0.716, 22.213], [3.848, 2.466, 20.45], [9.426, 7.718, 22.267], [5.32, 2.465, 21.84], [9.624, 0.905, 15.015], [7.983, 0.718, 20.742], [4.173, 0.717, 22.264], [9.606, 3.828, 14.895], [10.286, -0.467, 17.237], [7.985, 4.217, 20.74], [4.711, 9.968, 17.261], [6.554, 5.86, 18.158], [1.321, 9.368, 18.237], [1.317, 9.465, 20.251], [7.9, 4.391, 18.546], [1.318, 5.967, 20.252], [9.426, 4.219, 22.266], [9.226, 7.361, 16.88], [7.981, 7.718, 20.744], [2.735, 4.215, 20.735], [5.542, 7.594, 17.565], [0.622, 2.71, 14.7], [3.57, 0.846, 16.091], [10.191, 5.532, 17.114], [5.317, 9.466, 21.841], [2.719, 7.744, 18.552], [1.668, 3.795, 16.194], [5.099, 4.788, 17.578], [8.714, 4.076, 16.666], [2.734, 0.717, 20.734], [10.57, 5.967, 21.838], [10.697, 7.649, 18.24], [6.615, 4.216, 22.211], [1.542, 1.286, 16.011], [5.318, 5.965, 21.841], [6.569, 2.466, 20.256], [8.921, 0.969, 17.129], [10.046, 2.61, 17.551], [7.752, 0.523, 18.647], [4.172, 7.716, 22.262], [7.7, 5.933, 16.358], [1.365, 0.717, 22.206], [10.006, 8.104, 15.297], [2.337, 4.284, 18.617], [2.228, 0.662, 18.598], [1.606, 2.495, 17.94], [3.845, 9.467, 20.451], [9.094, 9.467, 20.454], [6.613, 7.716, 22.216], [4.805, 4.964, 14.667], [5.771, 6.649, 13.71], [7.654, 2.297, 16.158], [7.602, 0.962, 12.595], [3.927, 3.722, 13.179], [0.637, 9.857, 15.064], [2.314, 9.288, 16.46], [7.395, 0.681, 14.665], [4.477, 8.181, 14.556], [4.418, 5.905, 12.238]]}, "run_times": ["melt and quench of 2 cells with the learned potential PET-MAD, 64 runs (154 atoms): 1,735 to 4,875 s each on 4 vCPUs (AMD EPYC, Intel Xeon).", "r²SCAN relaxation, 128 runs (154 atoms): 93 to 988 s each on 16 vCPUs (AMD EPYC, Intel Xeon).", "HSE06 single point, 4 runs (154 atoms): 385 to 633 s each on 16 vCPUs (AMD EPYC, Intel Xeon)."]}